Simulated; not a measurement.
{"material": "amorphous SiO₂/largely crystalline HfO₂ with an oxide layer of 50% Ag and 50% Ge", "family": "dipole layers between amorphous silica and largely crystalline hafnia", "design": {"dopant": "Ag", "codopant": "Ge", "share": 50}, "added_cations_1e14_per_cm2": {"Ag": 3.63, "Ge": 3.63}, "method": "Learned potentials made this structure. NEP89 quenched the two films, and PET-MAD relaxed them, and then, with every mass set to 25 u, melted the middle of the stack at 5000 K, held it at 3200 K for 4.5 ps, cooled it to 1400 K in 9 ps and then to 100 K, and relaxed it. r²SCAN at 500 eV (PAW, Γ point, dipole correction) then relaxed it for up to 12 steps, towards 0.12 eV/Å. Atoms tagged 0 stayed where the potentials put them, and those tagged 2 moved as one body. The undoped stacks' and crystalline oxides' values were calculated beforehand in the DFT code, with the same PAW files. A threshold shift is the vacuum step of a blank, which is the same stack with a layer of HfO₂, less this stack's.", "check_against_measurements": "This method missed its check: for six elements, differences between mean shifts were 0.32 V off, where 0.25 was allowed and predicting no change gives 0.44. That supports a large change's direction, and not its size. The other quantities are unchecked. No measured shift was compared for Ag. No measured shift was compared for Ge.", "limits": "There is no silicon channel, gate metal or fixed charge, and the layer was put at the interface by hand. The potentials have no explicit long-range electrostatics. PET-MAD's energies favour large dipoles more than r²SCAN's do, so it probably exaggerates differences between layers. The slab's free faces can set its gap. The melt's height is fixed by an assumed volume for each oxide, which the added thickness mostly repeats.", "note": "This is one small glass. Its step scatters from glass to glass by 0.6 to 1.2 V, depending on the layer, so only the mean of many is a prediction. A state's shares are as the DFT code divides it among the atoms, and another division would give other shares.", "zero_of_the_shifts": "The blank only adds HfO₂ to HfO₂, which should shift nothing, yet its vacuum step lies 0.26 ± 0.05 V from that of the stack with no layer, for an unknown cause. So the zero of these shifts is unsure by about that much, and those from the blank were mostly more negative than the measured ones.", "threshold_shift_of_all_cells_V": {"mean": -0.768, "standard_error": 0.079, "cells": 123, "mean_from_the_stack_with_no_layer": -0.512}, "r2SCAN": {"vacuum_step_hafnia_less_silica_eV": -0.308, "slab_gap_eV": 2.763, "highest_filled_state_shares": {"Si": 0.03, "O": 0.51, "Hf": 0.0, "Ge": 0.0, "Ag": 0.46}, "lowest_empty_state_shares": {"Si": 0.07, "O": 0.47, "Hf": 0.01, "Ge": 0.01, "Ag": 0.44}, "threshold_shift_V": -1.996, "largest_force_left_eV_per_angstrom": 0.108, "dopants": {"Ag": {"effective_coordination_number": 3.92, "oxygen_bond_angstrom": 2.382, "share_of_its_oxygens_on_Si": 0.74, "share_of_its_oxygens_on_Hf": 0.47}, "Ge": {"effective_coordination_number": 3.96, "oxygen_bond_angstrom": 1.748, "share_of_its_oxygens_on_Si": 0.29, "share_of_its_oxygens_on_Hf": 0.57}}, "Si_O_Si_bridges": 41, "oxygens_on_one_Si": 14, "O_O_bonds": 0}, "structure_from_the_learned_potentials": {"cell_angstrom": [10.5, 10.5, 29.0], "elements": "Si O Si Si Si O O Si O O Si O O O O O Si O Si O O O O Si O Si Si O O O O Si O O O Si Si Si O O O Si Si Si Si O Si O O O O O O Si O O Si O O O O O O O O O Si O O Si O O Hf Hf O O O O Hf O Hf O O O O O O O Hf O O O O Hf Hf O O O Hf Hf O O Hf Hf O O O Hf O O O O O O O Hf Hf O Hf O O O O O O O O Hf O Hf O Hf Hf O O Hf O Hf O Hf O Hf Hf O O O O O Ge O Ag O Ag O Ge Ag Ge Ag O O Ge O", "tags": "000101000001100001110101011000110100001110110110101011000011010011101011212221211122111211212222122122212211221122212211112211121211211221221111111111111111111111", "positions_angstrom": [[4.517, 4.554, 6.309], [3.075, 4.313, 7.002], [4.161, 9.939, 6.326], [5.974, 0.305, 14.199], [8.043, 7.101, 6.392], [4.377, 0.484, 10.299], [4.951, 3.144, 5.653], [3.866, 0.668, 8.807], [1.1, 3.578, 8.669], [8.564, 9.489, 8.758], [5.426, 1.963, 6.67], [0.91, 0.469, 12.626], [0.472, 3.164, 12.743], [9.339, 2.092, 8.397], [1.422, 2.11, 6.562], [8.844, 5.83, 5.795], [1.598, 0.598, 7.142], [5.46, 0.193, 12.647], [5.662, 0.867, 11.213], [8.392, 3.588, 13.073], [9.036, 8.365, 6.454], [4.117, 4.632, 11.458], [6.899, 2.22, 7.235], [0.126, 6.837, 12.898], [2.257, 0.732, 8.621], [4.717, 6.118, 11.103], [8.139, 9.778, 10.308], [7.51, 6.721, 7.889], [4.508, 1.939, 8.024], [8.569, 0.456, 6.5], [1.5, 8.994, 10.944], [0.292, 9.704, 11.799], [5.689, 4.797, 7.416], [10.164, 8.41, 12.663], [2.621, 10.382, 6.107], [6.006, 6.187, 8.188], [9.541, 4.578, 6.511], [8.461, 1.982, 7.016], [1.629, 6.746, 12.327], [5.723, 5.914, 9.776], [9.555, 10.313, 10.974], [9.264, 9.726, 7.29], [4.178, 3.22, 12.272], [2.536, 7.914, 11.616], [1.624, 3.633, 7.116], [1.967, 1.895, 14.584], [1.517, 1.933, 13.014], [5.227, 0.574, 5.855], [7.492, 8.509, 10.943], [0.638, 4.596, 6.252], [10.382, 6.579, 14.47], [5.017, 7.252, 7.467], [3.966, 5.322, 19.961], [3.861, 9.293, 19.004], [9.304, 4.631, 8.144], [4.519, 5.859, 5.318], [5.155, 7.275, 5.841], [0.322, 10.137, 7.335], [7.28, 1.226, 14.178], [7.068, 0.598, 10.442], [6.736, 7.377, 5.457], [9.816, 5.612, 12.168], [4.384, 8.617, 5.42], [4.37, 9.854, 7.966], [2.821, 2.325, 12.085], [9.571, 3.563, 10.577], [9.712, 3.985, 12.164], [8.979, 3.137, 5.994], [5.201, 6.398, 15.24], [10.008, 3.449, 9.029], [5.468, 2.496, 11.447], [3.524, 7.11, 10.592], [3.811, 2.861, 22.162], [2.124, 6.256, 19.474], [9.054, 1.45, 21.676], [3.813, 1.489, 23.636], [2.064, 3.979, 21.86], [8.807, 2.878, 18.482], [0.312, 2.865, 22.157], [5.94, 2.762, 18.482], [5.443, 1.098, 19.527], [0.314, 7.717, 19.946], [5.56, 1.451, 21.676], [3.809, 6.749, 23.607], [5.657, 5.324, 17.871], [7.305, 5.155, 19.812], [7.348, 0.782, 19.847], [2.066, 9.236, 21.848], [5.724, 6.37, 19.604], [3.804, 2.56, 20.076], [7.312, 4.31, 23.68], [9.002, 5.462, 17.882], [3.808, 4.307, 23.682], [0.315, 8.119, 22.128], [5.56, 5.457, 23.246], [9.06, 3.976, 21.865], [2.116, 4.425, 18.473], [3.817, 9.545, 23.666], [9.064, 0.195, 23.254], [10.452, 0.772, 16.374], [5.559, 3.977, 21.87], [0.314, 4.31, 23.675], [7.314, 8.116, 22.132], [4.086, 3.825, 18.486], [0.311, 6.749, 23.6], [5.557, 6.704, 21.654], [3.572, 0.061, 19.986], [9.18, 6.577, 19.591], [5.569, 9.234, 21.851], [2.064, 6.709, 21.65], [6.206, 9.222, 14.55], [4.022, 4.106, 16.409], [7.309, 1.491, 23.637], [0.316, 9.547, 23.666], [0.314, 1.49, 23.627], [9.311, 1.146, 19.479], [3.816, 8.117, 22.13], [7.309, 6.75, 23.608], [7.376, 4.173, 17.843], [5.303, 9.779, 18.449], [0.965, 9.709, 15.818], [0.796, 1.938, 17.704], [9.056, 6.706, 21.65], [7.318, 9.546, 23.671], [0.26, 5.284, 19.773], [3.892, 7.925, 19.912], [2.496, 5.824, 15.07], [2.063, 5.457, 23.238], [9.696, 1.899, 14.984], [7.309, 2.863, 22.163], [0.38, 2.635, 20.05], [3.623, 2.292, 15.602], [9.061, 5.457, 23.241], [3.394, 6.674, 17.7], [7.318, 7.753, 19.894], [5.567, 0.195, 23.255], [2.067, 1.453, 21.674], [0.098, 3.933, 18.256], [9.064, 9.234, 21.849], [2.067, 0.195, 23.252], [0.366, 4.384, 16.297], [1.964, 1.332, 19.444], [4.702, 7.968, 14.059], [3.411, 1.914, 17.638], [4.87, 0.846, 15.222], [7.475, 3.651, 15.821], [0.483, 0.084, 19.685], [4.478, 3.28, 13.847], [2.041, 8.563, 16.552], [5.378, 6.684, 12.467], [6.36, 4.915, 13.859], [3.399, 8.645, 12.737], [7.663, 8.282, 13.062], [3.412, 8.383, 15.52], [8.205, 2.647, 14.603], [7.776, 9.209, 18.406], [0.876, 5.909, 15.736], [6.452, 3.393, 9.548], [2.562, 9.344, 18.035], [0.953, 7.19, 16.995], [3.864, 5.876, 16.211], [9.044, 0.212, 17.588]]}, "structure_after_r2SCAN": {"cell_angstrom": [10.5, 10.5, 29.0], "elements": "Si O Si Si Si O O Si O O Si O O O O O Si O Si O O O O Si O Si Si O O O O Si O O O Si Si Si O O O Si Si Si Si O Si O O O O O O Si O O Si O O O O O O O O O Si O O Si O O Hf Hf O O O O Hf O Hf O O O O O O O Hf O O O O Hf Hf O O O Hf Hf O O Hf Hf O O O Hf O O O O O O O Hf Hf O Hf O O O O O O O O Hf O Hf O Hf Hf O O Hf O Hf O Hf O Hf Hf O O O O O Ge O Ag O Ag O Ge Ag Ge Ag O O Ge O", "tags": "000101000001100001110101011000110100001110110110101011000011010011101011212221211122111211212222122122212211221122212211112211121211211221221111111111111111111111", "positions_angstrom": [[4.517, 4.554, 6.309], [3.075, 4.313, 7.002], [4.161, 9.939, 6.326], [6.255, 0.426, 14.088], [8.043, 7.101, 6.392], [4.461, 0.483, 10.269], [4.951, 3.144, 5.653], [3.866, 0.668, 8.807], [1.1, 3.578, 8.669], [8.564, 9.489, 8.758], [5.426, 1.963, 6.67], [1.069, 0.539, 12.532], [0.736, 3.259, 12.641], [9.339, 2.092, 8.397], [1.422, 2.11, 6.562], [8.844, 5.83, 5.795], [1.598, 0.598, 7.142], [5.627, 0.296, 12.581], [5.77, 0.924, 11.126], [8.664, 3.686, 13.03], [9.036, 8.365, 6.454], [4.147, 4.676, 11.342], [6.899, 2.22, 7.235], [0.444, 6.873, 12.844], [2.257, 0.732, 8.621], [4.812, 6.133, 11.03], [8.223, 9.818, 10.318], [7.51, 6.721, 7.889], [4.508, 1.939, 8.024], [8.569, 0.456, 6.5], [1.691, 9.068, 10.869], [0.477, 9.749, 11.735], [5.689, 4.797, 7.416], [10.433, 8.444, 12.651], [2.621, 10.382, 6.107], [6.006, 6.187, 8.188], [9.541, 4.578, 6.511], [8.461, 1.982, 7.016], [1.913, 6.822, 12.22], [5.84, 5.874, 9.756], [9.692, 10.286, 10.927], [9.264, 9.726, 7.29], [4.318, 3.274, 12.144], [2.779, 8.018, 11.515], [1.624, 3.633, 7.116], [2.24, 1.906, 14.493], [1.723, 1.979, 12.938], [5.227, 0.574, 5.855], [7.546, 8.606, 11.034], [0.638, 4.596, 6.252], [10.847, 6.527, 14.411], [5.017, 7.252, 7.467], [4.883, 5.394, 19.764], [4.752, 9.36, 18.762], [9.304, 4.631, 8.144], [4.519, 5.859, 5.318], [5.155, 7.275, 5.841], [0.322, 10.137, 7.335], [7.532, 1.377, 13.977], [7.184, 0.656, 10.368], [6.736, 7.377, 5.457], [10.082, 5.698, 12.089], [4.384, 8.617, 5.42], [4.37, 9.854, 7.966], [3.005, 2.323, 11.977], [9.634, 3.602, 10.572], [9.953, 4.074, 12.116], [8.979, 3.137, 5.994], [5.814, 6.541, 15.025], [10.008, 3.449, 9.029], [5.585, 2.559, 11.294], [3.705, 7.188, 10.454], [4.761, 2.925, 21.945], [2.983, 6.276, 19.33], [10.004, 1.514, 21.459], [4.763, 1.552, 23.419], [3.014, 4.043, 21.642], [9.676, 2.934, 18.341], [1.262, 2.928, 21.94], [6.815, 2.808, 18.312], [6.372, 1.137, 19.338], [1.287, 7.753, 19.711], [6.51, 1.514, 21.459], [4.759, 6.812, 23.39], [6.503, 5.386, 17.684], [8.205, 5.229, 19.611], [8.262, 0.765, 19.648], [3.016, 9.299, 21.631], [6.621, 6.455, 19.397], [4.738, 2.611, 19.876], [8.262, 4.373, 23.463], [9.91, 5.499, 17.669], [4.758, 4.37, 23.465], [1.265, 8.182, 21.911], [6.51, 5.52, 23.029], [10.01, 4.04, 21.648], [2.979, 4.448, 18.371], [4.768, 9.608, 23.449], [10.015, 0.258, 23.037], [11.177, 0.911, 16.089], [6.51, 4.04, 21.653], [1.264, 4.373, 23.458], [8.264, 8.179, 21.915], [4.971, 3.902, 18.306], [1.261, 6.812, 23.383], [6.507, 6.767, 21.437], [4.497, 0.11, 19.774], [10.106, 6.664, 19.361], [6.519, 9.297, 21.634], [3.014, 6.772, 21.433], [6.583, 9.365, 14.408], [4.7, 4.205, 16.222], [8.259, 1.554, 23.42], [1.266, 9.61, 23.449], [1.264, 1.554, 23.41], [10.216, 1.169, 19.271], [4.766, 8.18, 21.912], [8.259, 6.813, 23.391], [8.236, 4.237, 17.727], [6.175, 9.861, 18.166], [1.614, 9.764, 15.704], [1.604, 1.984, 17.439], [10.006, 6.769, 21.434], [8.268, 9.609, 23.454], [1.104, 5.322, 19.621], [4.854, 7.996, 19.665], [3.132, 5.969, 14.83], [3.013, 5.52, 23.022], [10.065, 1.817, 14.732], [8.259, 2.926, 21.946], [1.307, 2.67, 19.826], [3.952, 2.453, 15.497], [10.011, 5.52, 23.024], [4.063, 6.723, 17.501], [8.255, 7.814, 19.676], [6.517, 0.258, 23.038], [3.018, 1.516, 21.457], [0.97, 3.972, 18.102], [10.014, 9.297, 21.632], [3.017, 0.258, 23.035], [1.3, 4.359, 16.111], [2.876, 1.376, 19.228], [5.118, 8.075, 13.841], [4.152, 2.031, 17.497], [5.166, 0.994, 15.108], [8.075, 3.706, 15.742], [1.39, 0.125, 19.47], [4.677, 3.377, 13.697], [2.678, 8.636, 16.469], [5.56, 6.665, 12.338], [6.697, 4.897, 13.709], [3.695, 8.73, 12.596], [8.076, 8.234, 13.092], [3.982, 8.465, 15.365], [8.598, 2.646, 14.498], [8.59, 9.228, 18.089], [1.534, 5.969, 15.573], [6.786, 3.496, 9.566], [3.396, 9.425, 17.863], [1.589, 7.25, 16.824], [4.499, 5.958, 15.992], [9.876, 0.287, 17.39]]}, "run_times": ["melt and quench of 2 cells with the learned potential PET-MAD, 64 runs (162 atoms): 2,078 to 6,622 s each on 4 vCPUs (AMD EPYC, Intel Xeon).", "r²SCAN relaxation, 127 runs (162 atoms): 109 to 910 s each on 16 vCPUs (AMD EPYC, Intel Xeon).", "HSE06 single point, 3 runs (162 atoms): 580 to 706 s each on 16 vCPUs (AMD EPYC)."]}